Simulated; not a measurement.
{"formula": "Hf2ZrGa4", "space_group": "I4/mmm", "property": "Bader charges", "method": {"name": "r²SCAN, with Bader's analysis of the density", "program": "our DFT code", "known_error": "In our tests on over 100 crystals, our DFT code's and VASP's mean charges of an element differed by 0.01 e in the median, and by about 0.3 e at most, in perchlorates, where our DFT code's match a calculation with all the electrons."}, "notes": ["A Bader charge is not an oxidation state: in a salt it's usually smaller, and in an alloy it also counts how the atoms share the space.", "Our own script averages the atoms' charges, and gives any maximum of the density on a bond between two like atoms of a non-metal or metalloid to those atoms.", "Electrons between the atoms, as in an electride, count as an atom's unless the density has a maximum there.", "The values leave out spin–orbit coupling."], "values": {"mean_charges_e": {"Hf": 1.1, "Zr": 1.39, "Ga": -0.9}, "mean_basin_volumes_Å3": {"Hf": 15.7, "Zr": 17.2, "Ga": 19.9}}, "structure": {"cell": {"a": 6.63, "c": 5.834}, "sites": [["Hf", "4d", 0, 0.5, 0.25], ["Zr", "2a", 0, 0, 0], ["Ga", "8h", 0.3065, 0.3065, 0]], "relaxed_in": "r²SCAN", "starting_structure": "a calculated one from the Alexandria database"}, "ground_state": {"method": "r²SCAN", "program": "our DFT code", "energy_above_hull_meV_per_atom": 108, "magnetic_order": "none"}, "run_times": {"this_property": ["Our DFT code, r²SCAN single point with Bader charges (7 atoms, 9×9×9 k-mesh): 36 s on 4 vCPUs (Intel Xeon)."]}}